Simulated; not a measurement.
{"formula": "YScRh4Ga2", "space_group": "P4/mmm", "property": "optical response and colour of a metal", "method": {"name": "r²SCAN", "program": "dft", "known_error": "In our tests on 21 metals, its reflectance near 633 nm missed the measured one by 4 percentage points in the median, but by 19 to 28 in copper, TiN and AuAl₂, and in an earlier test by 38 in VN."}, "notes": ["The spectrum is that of independent particles, without local fields or spin–orbit coupling. The free electrons' damping isn't calculated, but taken as 0.1 eV. The transitions between bands are smeared by 0.1 eV, and their lifetimes, which would smooth peaks and dips, are left out.", "A reflectance is a flat surface's at normal incidence, and the colour is that of its mirror reflection in daylight. They and ε are means over polarisations. The film is free-standing and has that mean ε, and the sunlight is AM1.5G. The sphere is far smaller than the wavelength, and a value for a range is a mean over photon energy. The dip is the lowest clear local minimum from 390 to 750 nm, and its place is only rough.", "The lowest plasmon is taken as the first energy at which ε₁ rises through zero with an ε₂ under 2, or under 5 if that zero is sharp. The strongest peak of energy loss can lie far higher. Over 8 eV ε₁ often grazes zero, so the plasmon can be many eV wide, and another zero could have counted. Its energy hasn't been tested against measurement."], "structure": {"cell": {"a": 4.441, "c": 6.338}, "sites": [["Y", "1a", 0, 0, 0], ["Sc", "1d", 0.5, 0.5, 0.5], ["Rh", "4i", 0, 0.5, 0.2616], ["Ga", "1b", 0, 0, 0.5], ["Ga", "1c", 0.5, 0.5, 0]], "relaxed_in": "r²SCAN", "starting_structure": "a calculated one from the Open Quantum Materials Database"}, "values": {"unscreened_plasma_energy_of_free_electrons_eV": 2.78, "least_unscreened_plasma_energy_over_polarisations_eV": 2.59, "polarisation_of_plasmon_and_onset": "along c", "lowest_plasmon_eV": 14.36, "interband_onset_eV": null, "reflectance_percent": {"450 nm": 46, "550 nm": 39, "633 nm": 58, "650 nm": 59}, "permittivity_at_633_nm": {"ε1": -5.3, "ε2": 17}, "dip_in_reflectance": {"wavelength_nm": 530, "reflectance_percent": 36}, "interband_ε2": {"0.5 eV": 57, "0.75 eV": 50, "1 eV": 40, "1.25 eV": 34, "1.5 eV": 28, "2 eV": 15, "3 eV": 14, "5 eV": 11}, "plasmonic_quality_−ε1/ε2_at_633_nm": 0.31, "colour_CIELAB": {"L*": 72, "a*": 15, "b*": -1, "C*": 15}, "sunlight_absorbed_by_an_opaque_piece_percent": 45, "daylight_through_a_10_nm_film_percent": 37, "width_of_hyperbolic_range_eV": 0.0, "absorption_of_a_small_sphere_in_water_um2_per_um3": {"400 to 700 nm": 16, "700 to 1350 nm": 4.6}, "mean_interband_ε2_from_800_to_2500_nm": 41}, "ground_state": {"method": "r²SCAN", "program": "dft", "energy_above_hull_meV_per_atom": 37, "magnetic_order": "none"}, "notes_on_the_results": {"notes": ["The free electrons' plasma energy is 2.78 eV (2.6 across c and 3.1 along c). The plasmon is given for light polarised along c, where the crystal conducts best. That polarisation's ε₁ first rises through zero at 0.43 eV, but with an ε₂ of 58 that is too damped to count as a plasmon. The lowest zero that is sharp, or has little loss, is the plasmon at 14.36 eV.", "Up to 8 eV, the mean ε₂ of the transitions between bands has a local peak of 16 at 2.8 eV. For light polarised along c, the ε₂ of the transitions between bands is already over 1 at 0.3 eV, the lowest energy that is looked at, so no onset is given. A clear window, in which it stays under 1 just above the plasmon, is looked for only where the plasmon lies under 5 eV.", "At 633 nm, depending on the polarisation, it reflects 59% across c and 56% along c, a contrast of 2 points by the unrounded values.", "Between 0.5 and 5 eV, a small sphere of it in water absorbs with its most prominent peak at 2.20 eV, where its cross-section for each volume is 21 μm² per μm³ and ε is −0.56 + 10i for the polarisation that absorbs most. By 5 eV that cross-section has risen further, to 41. The sphere's plasmon needs ε₁ near −3.5 and a small ε₂.", "From 1.32 eV to 1.63 eV, ε₁ is negative for one polarisation and positive for another, and that is the widest of several such stretches. But to count as hyperbolic it has to be larger in size than ε₂ in both, and no such range is 0.05 eV wide. Within that stretch it comes nearest at 1.50 eV, where ε is 1.3 + 28i across c and −2.9 + 29i along c."]}, "run_times": {"this_property": ["r²SCAN single point with independent-particle optics (8 atoms, 490 k-points, 245-point k-mesh for the optics, 128 bands, k·p interpolation between the k-points): 82 s on 4 vCPUs (AMD EPYC)."]}}